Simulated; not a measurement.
{"formula": "Cu(OH)F", "space_group": "P2_1/c", "property": "magnetic ground state among collinear orders", "method": {"name": "r²SCAN+U+rVV10 (U = 3 eV on Cu)", "program": "dft", "known_error": "It can choose the wrong order, or give one to a crystal that really has none, and on three antiferromagnets of divalent Cu in our tests, r²SCAN with a U made the strongest coupling 1.3 to 1.9 times the measured one. Its competing phases and elements may have used one too. Put on one zero, their energies agreed within 0.13 meV per atom in nine of ten, but about one magnetic run in fifty ended in another state."}, "notes": ["The moments are spins alone, and a site's is that within a sphere whose radius is about 0.4 of its atom's shortest bond.", "In our tests on ten oxides and oxychlorides of divalent Cu, the gap in r²SCAN with a U missed measured ones by 0.4 eV on average, and was from 1.0 too narrow to 0.4 too wide."], "caution": "Some of these results are doubtful; see the notes after them.", "values": {"magnetic_order": "antiferromagnetic", "kind_of_order_is_decided_in_this_method": true, "net_moment_μB_per_formula_unit": 0.0, "site_moments_μB": {"Cu": [0.76, -0.76], "O": [0.08, -0.08], "F": [0.04, -0.04]}, "list_of_orders": [{"order": "the ground state's order (spins opposed in none of the Cu–Cu pairs at 2.94 Å, none at 3.10 Å and all at 4.87 Å)", "energy_meV_per_magnetic_atom": -0.6}, {"order": "parallel spins", "energy_meV_per_magnetic_atom": 0}, {"order": "spins opposed in none of the Cu–Cu pairs at 2.94 Å, half at 3.10 Å and all at 4.87 Å", "energy_meV_per_magnetic_atom": 0.4}, {"order": "spins opposed in half of the Cu–Cu pairs at 2.94 Å, half at 3.10 Å and half at 4.87 Å", "energy_meV_per_magnetic_atom": 0.5}, {"order": "spins opposed in all of the Cu–Cu pairs at 2.94 Å, all at 3.10 Å and all at 4.87 Å", "energy_meV_per_magnetic_atom": 1.3}]}, "structure": {"cell": {"a": 5.041, "b": 6.3, "c": 5.269, "beta": 113.06}, "sites": [["Cu", "4e", 0.0086, 0.1208, 0.2423], ["O", "4e", 0.1789, 0.637, 0.6635], ["H", "4e", 0.3923, 0.6357, 0.7484], ["F", "4e", 0.2671, 0.1148, 0.6301]], "relaxed_in": "r²SCAN+U+rVV10 (U = 3 eV on Cu)", "starting_structure": "a measured one from the Crystallography Open Database"}, "ground_state": {"method": "r²SCAN+U+rVV10", "program": "dft", "energy_above_hull_meV_per_atom": 0}, "notes_on_the_results": {"notes": ["By their coarse meshes of k-points, the list's energies can be several meV off.", "Spins are parallel out to 3.15 Å, and opposed in all of the Cu–Cu pairs at 4.87 Å and in all at 4.96 Å. The spins form alternating (100) layers, 4.6 Å apart.", "This is the lowest state found from 16 collinear starts. The list's distances and energies, per Cu, are from rougher runs with fewer k-points, on the structure relaxed from parallel spins. With the full k-points, and relaxed only where that promised a gain, this state lies 0.6 meV per Cu below parallel spins. Relaxing this order promised next to no gain, so its structure is the one to which the parallel start relaxed. The list leaves out further states, from +0.6 up.", "The electrons with a U may settle in several states, and this is the lowest that a search found in this cell."]}}